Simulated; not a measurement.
{"material": "amorphous SiO₂/largely crystalline HfO₂ with an oxide layer of 50% Mo and 50% Zr", "family": "dipole layers between amorphous silica and largely crystalline hafnia", "design": {"dopant": "Zr", "codopant": "Mo", "share": 50}, "added_cations_1e14_per_cm2": {"Mo": 3.63, "Zr": 3.63}, "method": "Learned potentials made this structure. NEP89 quenched the two films, and PET-MAD relaxed them, and then, with every mass set to 25 u, melted the middle of the stack at 5000 K, held it at 3200 K for 4.5 ps, cooled it to 1400 K in 9 ps and then to 100 K, and relaxed it. r²SCAN at 500 eV (PAW, Γ point, dipole correction) then relaxed it for up to 12 steps, towards 0.12 eV/Å. Atoms tagged 0 stayed where the potentials put them, and those tagged 2 moved as one body. The undoped stacks' and crystalline oxides' values were calculated beforehand in the DFT code, with the same PAW files. A threshold shift is the vacuum step of a blank, which is the same stack with a layer of HfO₂, less this stack's.", "check_against_measurements": "This method missed its check: for six elements, differences between mean shifts were 0.32 V off, where 0.25 was allowed and predicting no change gives 0.44. That supports a large change's direction, and not its size. The other quantities are unchecked. No measured shift was compared for Mo. No measured shift was compared for Zr.", "limits": "There is no silicon channel, gate metal or fixed charge, and the layer was put at the interface by hand. The potentials have no explicit long-range electrostatics. PET-MAD's energies favour large dipoles more than r²SCAN's do, so it probably exaggerates differences between layers. The slab's free faces can set its gap. The melt's height is fixed by an assumed volume for each oxide, which the added thickness mostly repeats.", "note": "This is one small glass. Its step scatters from glass to glass by 0.6 to 1.2 V, depending on the layer, so only the mean of many is a prediction. A state's shares are as the DFT code divides it among the atoms, and another division would give other shares.", "zero_of_the_shifts": "The blank only adds HfO₂ to HfO₂, which should shift nothing, yet its vacuum step lies 0.26 ± 0.05 V from that of the stack with no layer, for an unknown cause. So the zero of these shifts is unsure by about that much, and those from the blank were mostly more negative than the measured ones. This layer's mean shift is negative from the blank and positive from the stack with no layer, so the calculation doesn't show which way it moves a threshold.", "threshold_shift_of_all_cells_V": {"mean": -0.153, "standard_error": 0.071, "cells": 123, "mean_from_the_stack_with_no_layer": 0.115}, "r2SCAN": {"vacuum_step_hafnia_less_silica_eV": -1.529, "slab_gap_eV": 2.563, "highest_filled_state_shares": {"Si": 0.04, "O": 0.96, "Hf": 0.0, "Zr": 0.0, "Mo": 0.0}, "lowest_empty_state_shares": {"Si": 0.0, "O": 0.37, "Hf": 0.02, "Zr": 0.01, "Mo": 0.59}, "threshold_shift_V": -0.312, "largest_force_left_eV_per_angstrom": 0.075, "dopants": {"Mo": {"effective_coordination_number": 3.83, "oxygen_bond_angstrom": 1.786, "share_of_its_oxygens_on_Si": 0.18, "share_of_its_oxygens_on_Hf": 0.29}, "Zr": {"effective_coordination_number": 4.96, "oxygen_bond_angstrom": 2.047, "share_of_its_oxygens_on_Si": 0.19, "share_of_its_oxygens_on_Hf": 0.57}}, "Si_O_Si_bridges": 43, "oxygens_on_one_Si": 9, "O_O_bonds": 0}, "structure_from_the_learned_potentials": {"cell_angstrom": [10.5, 10.5, 30.0], "elements": "Si O O O O Si Si O O O Si O Si O O Si Si O Si Si O O O O O O O Si O O Si O O O O O O O Si O Si Si O O Si O Si O O O O Si O O O O Si O O O Si O O Si O O Si O O Si Si Si O O O O Hf O O Hf Hf O O O O O Hf O O O O O Hf O O O Hf O O O O O O Hf O O Hf Hf Hf O O O O O Hf O O Hf Hf Hf O O Hf O O Hf O O O O Hf Hf O O Hf O Hf O Hf Hf O Hf Hf O O O Zr O O Zr Mo O O O O O Zr O O O Zr O O Mo Mo O O O O Mo O O", "tags": "1111101001001000110101010100110100111100100110101001001000011110010110111121112112111211121211222122111121221212211111122222212121221122221222221111111111111111111111111111", "positions_angstrom": [[9.848, 5.235, 13.544], [5.879, 10.038, 12.411], [2.343, 8.414, 10.55], [7.491, 0.328, 10.397], [6.222, 4.518, 12.92], [1.683, 9.349, 5.907], [9.84, 5.992, 9.444], [3.358, 4.165, 8.503], [4.925, 0.256, 5.665], [7.721, 8.37, 11.696], [9.61, 0.079, 6.091], [5.833, 0.377, 8.131], [3.427, 2.534, 11.494], [0.012, 7.313, 8.783], [5.95, 8.423, 5.335], [5.747, 9.278, 8.401], [7.965, 1.853, 9.987], [0.944, 4.827, 13.712], [7.364, 8.308, 6.179], [6.408, 3.023, 12.127], [2.105, 6.207, 7.75], [3.5, 4.741, 14.083], [8.967, 1.576, 5.913], [9.569, 6.811, 13.13], [4.511, 8.769, 7.456], [5.732, 8.973, 9.982], [7.072, 8.589, 7.763], [4.584, 9.181, 5.862], [6.855, 2.95, 10.557], [1.211, 9.72, 12.456], [1.116, 0.447, 8.212], [4.892, 2.465, 12.208], [8.209, 4.13, 6.604], [3.106, 8.949, 5.184], [10.146, 8.532, 11.013], [2.304, 6.5, 12.386], [9.299, 2.07, 10.903], [3.672, 10.164, 14.004], [8.014, 2.541, 6.835], [8.266, 6.064, 8.504], [6.759, 9.565, 11.13], [0.682, 6.831, 7.379], [0.907, 7.991, 6.3], [5.366, 0.885, 15.772], [4.866, 9.2, 13.381], [1.533, 2.036, 8.197], [9.18, 2.492, 12.488], [8.243, 2.182, 8.407], [0.836, 5.157, 9.642], [2.145, 10.183, 7.219], [6.48, 2.259, 6.428], [1.046, 9.315, 10.917], [10.131, 0.107, 7.649], [10.202, 5.732, 6.723], [9.13, 4.99, 14.943], [7.892, 6.78, 6.01], [8.597, 5.654, 6.954], [3.987, 2.076, 7.237], [8.492, 9.428, 5.772], [9.071, 6.19, 10.824], [2.334, 4.997, 12.93], [3.604, 6.286, 10.136], [7.592, 2.244, 12.925], [5.31, 1.259, 6.869], [0.48, 10.253, 5.213], [3.525, 2.101, 9.936], [3.064, 2.584, 8.435], [1.082, 10.451, 9.76], [4.326, 8.009, 12.352], [2.675, 5.5, 9.07], [3.218, 7.35, 11.36], [9.115, 7.529, 11.724], [10.215, 9.781, 17.3], [3.268, 1.159, 17.475], [1.938, 9.319, 23.002], [9.299, 5.694, 19.005], [7.182, 9.5, 19.467], [3.725, 5.502, 21.155], [8.936, 9.319, 23.001], [3.711, 9.561, 19.188], [1.964, 6.75, 20.717], [3.688, 8.993, 24.815], [1.897, 0.045, 19.309], [3.628, 2.737, 20.862], [8.87, 8.293, 19.057], [1.934, 1.346, 22.801], [0.209, 4.162, 19.488], [5.592, 3.374, 15.387], [0.161, 5.469, 21.17], [5.437, 4.067, 23.001], [8.924, 3.148, 19.301], [8.938, 4.071, 23.004], [5.445, 6.837, 20.587], [5.557, 6.094, 15.64], [3.687, 1.3, 24.755], [0.186, 6.552, 24.766], [3.689, 10.432, 23.284], [5.612, 8.088, 18.737], [7.188, 6.551, 24.76], [1.938, 4.071, 22.999], [7.264, 5.48, 20.981], [7.132, 0.193, 21.164], [5.421, 2.93, 19.109], [5.399, 1.58, 20.686], [0.19, 3.741, 24.814], [7.138, 8.002, 20.865], [5.437, 7.846, 24.391], [0.186, 10.434, 23.285], [7.059, 4.101, 19.354], [7.186, 3.741, 24.816], [0.142, 0.214, 21.164], [0.186, 8.994, 24.814], [8.935, 1.347, 22.804], [7.249, 9.52, 17.155], [3.74, 4.184, 19.366], [3.697, 0.178, 21.093], [5.368, 5.452, 19.171], [8.895, 1.702, 20.746], [8.954, 6.861, 20.612], [8.936, 7.847, 24.392], [8.938, 6.598, 22.807], [3.689, 6.551, 24.763], [5.437, 2.595, 24.39], [5.435, 1.346, 22.804], [0.187, 1.301, 24.757], [1.944, 1.536, 20.718], [7.185, 8.992, 24.815], [2.421, 1.605, 12.287], [5.435, 6.594, 22.807], [7.838, 7.178, 16.571], [8.937, 2.596, 24.39], [1.936, 7.848, 24.395], [10.227, 1.701, 13.425], [1.959, 5.412, 19.278], [0.188, 5.186, 23.292], [5.438, 9.317, 22.999], [3.688, 5.184, 23.29], [7.188, 1.3, 24.762], [5.873, 7.97, 16.582], [7.188, 5.183, 23.289], [1.936, 6.598, 22.81], [1.937, 2.596, 24.387], [7.188, 10.434, 23.288], [3.687, 3.742, 24.815], [3.433, 4.102, 17.308], [5.434, 0.143, 19.204], [1.456, 0.692, 13.672], [0.275, 4.065, 17.287], [2.792, 4.04, 11.697], [0.05, 9.578, 19.44], [3.804, 0.345, 15.958], [4.088, 9.222, 16.965], [1.846, 2.816, 19.015], [8.85, 0.312, 19.29], [2.627, 6.934, 15.942], [7.11, 2.709, 20.962], [2.017, 2.944, 16.97], [5.611, 8.61, 14.704], [8.964, 9.307, 14.926], [7.469, 4.431, 17.413], [9.054, 5.328, 16.88], [0.251, 2.72, 20.967], [0.31, 7.974, 20.696], [1.565, 8.083, 16.567], [8.882, 8.836, 16.535], [3.63, 7.996, 20.474], [2.436, 1.709, 15.258], [1.896, 8.249, 18.366], [9.339, 4.108, 12.502], [5.28, 4.749, 14.526], [1.708, 9.568, 15.58], [10.378, 7.321, 16.471]]}, "structure_after_r2SCAN": {"cell_angstrom": [10.5, 10.5, 30.0], "elements": "Si O O O O Si Si O O O Si O Si O O Si Si O Si Si O O O O O O O Si O O Si O O O O O O O Si O Si Si O O Si O Si O O O O Si O O O O Si O O O Si O O Si O O Si O O Si Si Si O O O O Hf O O Hf Hf O O O O O Hf O O O O O Hf O O O Hf O O O O O O Hf O O Hf Hf Hf O O O O O Hf O O Hf Hf Hf O O Hf O O Hf O O O O Hf Hf O O Hf O Hf O Hf Hf O Hf Hf O O O Zr O O Zr Mo O O O O O Zr O O O Zr O O Mo Mo O O O O Mo O O", "tags": "1111101001001000110101010100110100111100100110101001001000011110010110111121112112111211121211222122111121221212211111122222212121221122221222221111111111111111111111111111", "positions_angstrom": [[9.849, 5.235, 13.419], [5.862, 10.1, 12.344], [2.282, 8.388, 10.454], [7.498, 0.298, 10.349], [6.218, 4.544, 12.846], [1.683, 9.349, 5.907], [9.84, 5.995, 9.439], [3.358, 4.165, 8.503], [4.925, 0.256, 5.665], [7.69, 8.376, 11.708], [9.61, 0.079, 6.091], [5.833, 0.377, 8.131], [3.423, 2.532, 11.462], [0.012, 7.313, 8.783], [5.95, 8.423, 5.335], [5.747, 9.278, 8.401], [7.956, 1.827, 9.966], [0.938, 4.832, 13.643], [7.364, 8.308, 6.179], [6.4, 3.031, 12.096], [2.105, 6.207, 7.75], [3.489, 4.783, 13.995], [8.967, 1.576, 5.913], [9.612, 6.833, 13.075], [4.511, 8.769, 7.456], [5.72, 8.954, 9.973], [7.072, 8.589, 7.763], [4.584, 9.181, 5.862], [6.84, 2.921, 10.53], [1.254, 9.676, 12.428], [1.116, 0.447, 8.212], [4.88, 2.482, 12.203], [8.209, 4.13, 6.604], [3.106, 8.949, 5.184], [10.095, 8.601, 10.983], [2.284, 6.514, 12.314], [9.289, 2.026, 10.876], [3.677, 10.232, 13.911], [8.014, 2.541, 6.835], [8.266, 6.064, 8.504], [6.752, 9.565, 11.099], [0.682, 6.831, 7.379], [0.907, 7.991, 6.3], [5.438, 0.901, 15.631], [4.837, 9.25, 13.278], [1.533, 2.036, 8.197], [9.18, 2.503, 12.438], [8.243, 2.182, 8.407], [0.84, 5.166, 9.656], [2.145, 10.183, 7.219], [6.48, 2.259, 6.428], [1.029, 9.322, 10.883], [10.131, 0.107, 7.649], [10.202, 5.732, 6.723], [9.046, 4.96, 14.761], [7.892, 6.78, 6.01], [8.597, 5.654, 6.954], [3.987, 2.076, 7.237], [8.492, 9.428, 5.772], [9.057, 6.23, 10.802], [2.32, 5.01, 12.849], [3.626, 6.297, 10.106], [7.597, 2.29, 12.906], [5.31, 1.259, 6.869], [0.48, 10.253, 5.213], [3.565, 2.091, 9.913], [3.064, 2.584, 8.435], [1.078, 10.48, 9.76], [4.277, 8.074, 12.264], [2.675, 5.5, 9.07], [3.189, 7.373, 11.288], [9.102, 7.567, 11.698], [10.19, 9.807, 17.043], [3.321, 1.318, 17.282], [1.911, 9.413, 22.749], [9.244, 5.761, 18.781], [7.168, 9.579, 19.233], [3.7, 5.591, 20.903], [8.91, 9.413, 22.748], [3.687, 9.646, 18.968], [1.935, 6.835, 20.473], [3.662, 9.087, 24.562], [1.874, 0.132, 19.035], [3.595, 2.821, 20.611], [8.844, 8.359, 18.819], [1.907, 1.44, 22.548], [0.184, 4.242, 19.256], [5.523, 3.372, 15.311], [0.131, 5.56, 20.923], [5.41, 4.161, 22.748], [8.906, 3.214, 19.061], [8.911, 4.165, 22.751], [5.424, 6.917, 20.354], [5.552, 6.119, 15.53], [3.66, 1.394, 24.502], [0.16, 6.646, 24.512], [3.662, 10.526, 23.031], [5.595, 8.157, 18.533], [7.161, 6.645, 24.507], [1.912, 4.164, 22.746], [7.231, 5.571, 20.745], [7.122, 0.286, 20.91], [5.395, 3.016, 18.867], [5.375, 1.671, 20.434], [0.163, 3.835, 24.561], [7.115, 8.093, 20.639], [5.41, 7.94, 24.138], [0.16, 10.528, 23.032], [7.041, 4.18, 19.122], [7.159, 3.835, 24.563], [0.119, 0.295, 20.902], [0.16, 9.088, 24.561], [8.908, 1.441, 22.551], [7.221, 9.574, 16.929], [3.721, 4.275, 19.123], [3.665, 0.265, 20.838], [5.351, 5.539, 18.928], [8.877, 1.772, 20.491], [8.928, 6.946, 20.377], [8.91, 7.941, 24.138], [8.912, 6.692, 22.554], [3.662, 6.644, 24.51], [5.41, 2.689, 24.137], [5.408, 1.44, 22.551], [0.16, 1.394, 24.504], [1.914, 1.621, 20.459], [7.159, 9.086, 24.562], [2.394, 1.598, 12.21], [5.408, 6.688, 22.554], [7.815, 7.222, 16.367], [8.911, 2.689, 24.137], [1.91, 7.942, 24.142], [10.207, 1.715, 13.395], [1.93, 5.493, 19.047], [0.161, 5.28, 23.039], [5.412, 9.411, 22.746], [3.662, 5.278, 23.036], [7.161, 1.394, 24.508], [5.851, 7.995, 16.429], [7.161, 5.277, 23.036], [1.909, 6.692, 22.557], [1.911, 2.69, 24.134], [7.162, 10.528, 23.034], [3.66, 3.836, 24.562], [3.395, 4.226, 17.072], [5.414, 0.213, 18.972], [1.43, 0.69, 13.611], [0.249, 4.165, 17.071], [2.785, 4.043, 11.63], [0.03, 9.641, 19.18], [3.851, 0.441, 15.812], [4.055, 9.298, 16.782], [1.813, 2.899, 18.768], [8.834, 0.38, 19.03], [2.595, 7.062, 15.7], [7.088, 2.792, 20.714], [1.991, 3.05, 16.73], [5.584, 8.618, 14.569], [8.89, 9.317, 14.682], [7.431, 4.471, 17.178], [9.015, 5.378, 16.673], [0.232, 2.805, 20.731], [0.285, 8.062, 20.452], [1.498, 8.173, 16.336], [8.835, 8.876, 16.299], [3.596, 8.074, 20.224], [2.469, 1.798, 15.077], [1.812, 8.31, 18.134], [9.384, 4.112, 12.353], [5.262, 4.754, 14.443], [1.662, 9.695, 15.402], [10.341, 7.367, 16.201]]}, "run_times": ["melt and quench of 2 cells with the learned potential PET-MAD, 64 runs (172 atoms): 2,144 to 6,633 s each on 4 vCPUs (AMD EPYC, Intel Xeon).", "r²SCAN relaxation, 127 runs (172 atoms): 118 to 975 s each on 16 vCPUs (AMD EPYC, Intel Xeon).", "HSE06 single point, 4 runs (172 atoms): 532 to 841 s each on 16 vCPUs (AMD EPYC)."]}